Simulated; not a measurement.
{"reaction": "[Ni(H₂O)₆]²⁺ + H₂PO₂⁻ ⇌ [Ni(H₂PO₂)(H₂O)₅]⁺ + H₂O", "what": "Binding of H₂PO₂⁻, to give Ni(II) with 1 × hypophosphite, at a net charge of +1", "ligand": {"name": "hypophosphite", "as_a_neutral_molecule": "H₃PO₂", "SMILES_without_its_movable_protons,_and_with_its_donors_numbered": "[O-:1][PH2]=[O:2]"}, "about": "An equilibrium in water at 25 °C and infinite dilution, of the sort that decides what wet etches, cleans and polishes dissolve and keep in solution. A complex here has one central atom, and is given in its lowest form found, with whatever number of bound waters that has. Ions and ligands are crossed to fill series, so many of these species would really precipitate, polymerise or react further, or form too slowly to be seen, and none of that is considered.", "series": ["Binding of H₂PO₂⁻, to give M(II) with 1 × hypophosphite, at a net charge of +1", "Binding of L, with a charge of −1, to give Ni(II) with 1 × L, at a net charge of +1", "Binding of H₂PO₂⁻, to give Ni(II) with n × hypophosphite, at a net charge of +2 − n"], "method": {"solvent": "There are two models of the water, both inside a continuum. The fuller one gives each solute 12 explicit outer waters, beyond any that are bound to its centre. The other has no outer waters. The continuum has no hydrogen bonds, and hydrates small or highly charged ions too weakly, so without outer waters a reaction that neutralises charge is often too favourable by many powers of ten.", "structures": "The learned potential OrbMol-v2, with a cheap continuum and corrections from DFT, searched the number of bound waters, the donors, the protons' places, the shape and the conformation. The lowest forms were then relaxed in B3LYP-D4 by PySCF, in C-PCM water with SMD's radii, with def2-SVP on H to F, def2-TZVP on heavier atoms (less the main groups' f functions), and diffuse functions on N, chalcogens and halogens. They were ranked by their free energy in ωB97M-V, the main method, less 8 kJ/mol for each bound water, which is our estimate of its gain from outer waters. The lowest was given outer waters, as were any close second and any likely form with one or two more bound waters, which may last only among outer ones. The lowest of those was then taken, by that method and the potential's vibrations, or by DFT's own where those were in doubt. It's used in every method. The model with no outer waters uses the form from which that cluster was begun, which needn't be its own lowest. Except under its clusters, a species is described below as it is with no outer waters.", "outer_waters": "The learned potential searched about 250 arrangements of the outer waters on that form, and B3LYP-D4 relaxed the whole of the likeliest cluster in which the solute keeps its protons and ligands. Its vibrations are from one-sided differences of DFT's forces, less the potential's estimate of their anharmonic error. A solute X has the chemical potential of X(H₂O)₁₂, less that of (H₂O)₁₂ at a twelfth of the liquid's concentration. One minimum so stands for the liquid's many arrangements. Bound waters may come off as it relaxes, which leaves more than 12 outer ones, and those further ones are subtracted at water's own chemical potential. The solute's conformation isn't searched again among the waters, so it may keep an inner hydrogen bond that they would really open. A free ligand, or an ion with only water's ligands, usually has the mean of two or three independent searches. Any CCSD(T) value with outer waters is ωB97M-V's, plus what CCSD(T) changes in the reaction without them, in which each proton is for this counted as H₃O⁺ less H₂O. There is none if a species has another form among the waters.", "free_energies": "All methods share the terms for nuclear motion: a rigid rotor with B3LYP-D4's unscaled harmonic vibrations, from differences of its forces, with Grimme's free-rotor entropy for modes under about 100 cm⁻¹. Small imaginary wavenumbers, which waters' nearly free turns often give, count as real. The terms include the spin's multiplicity and the symmetry number, which for a complex and its clusters is that of its donors on the nearest ideal polyhedron, halved if it's chiral and its ligand isn't. A linear complex has the whole molecule's, if that is larger. Other forms, conformers and orbital degeneracy aren't counted. Solutes are at 1 mol/L, and water is the pure liquid.", "energies": "Final energies are single points by PySCF, in the def2-TZVPD basis with density fitting, in SMD's continuum of water at 25 °C, with SMD18's radii for Br and I and at least 2 Å for each metal. Elements past Kr have def2's scalar-relativistic core potentials, and there is no other relativity, no spin–orbit coupling and no counterpoise correction. The second continuum is C-PCM, with 1.2 times the van der Waals radii (1.32 Å for H, and at least 2.4 Å for metals) and no surface tensions. The values in a vacuum are on the same structures. There most ions with two or more negative charges don't bind their last electrons, which only the basis holds in. Open shells are unrestricted. Several fillings of the centre's open shell were tried where its levels lie close. ", "water": "With outer waters, a water molecule's chemical potential is the step from (H₂O)₁₂ to (H₂O)₁₃, by the means of about 16 searches of each. Without them, it's that of one molecule in the continuum, at 55.34 mol/L.", "properties": "Charges, spins and Wiberg's bond orders are of ωB97M-V's orbitals in SMD, in intrinsic atomic orbitals that are built on the free atoms' Hartree–Fock orbitals. The frontier levels are that calculation's too, where the lowest empty one is often a diffuse state, and the dipole is about the centre of mass.", "tests": "Of 464 species that were searched again with twice the starts, 13 came out over 14 kJ/mol lower with outer waters, which is 2.5 powers of ten in a constant, and 13 as much higher. The largest fall was 25 kJ/mol. Of 925 searches of outer waters on ions that had several, 1 ended over 25 kJ/mol above their middle one, or the lower of two. Such a stray is left out, but wouldn't be noticed in a complex with a ligand, which nearly always has only one. In 189 reactions with no outer waters, ωB97M-V/def2-QZVPPD was 2.9 kJ/mol from the main method on average (4.2% of their free energies' mean size). In 189 reactions with no outer waters, ωB97M-V by Psi4 was 0.9 kJ/mol from the main method on average (1.3% of their free energies' mean size).", "runs": "The runs below include those on rival forms, whose warnings needn't apply to the forms that are used."}, "results": [{"model": "with 12 outer waters", "equation": "[Ni(H₂O)₆]²⁺ + H₂PO₂⁻ ⇌ [Ni(H₂PO₂)(H₂O)₅]⁺ + H₂O", "known_error": "Against 553 binding constants that were measured, or follow from measured constants, ωB97M-V's values with 12 outer waters were 2.5 powers of ten off on average (50% of their mean size), with a mean error of +1.8. The other methods' average misses were: PBE0-D3(BJ) 3.3, r²SCAN-D4 2.9, CCSD(T) 2.5 (on 131). Between like-charged cases that differ only in the ion or the ligand, the 2741 changes were off by 67% of their measured mean size, and 92% of the 1754 of a power of ten or more had the right sign. Within one oxidation state, the 2708 changes were off by 67% of their measured mean size, and 92% of the 1736 of a power of ten or more had the right sign. The check of ωB97M-V, whose marks were 2 powers of ten, 50% and 85%, was missed. For the 270 with a ligand that we class, like this one, as binding by one donor, the mean error was +0.3, with a standard deviation of 1.9. For the 137 with this case's charges, the mean error was +1.3, with a standard deviation of 2.0. For the 43 with this ion, the mean error was +3.4, with a standard deviation of 2.5. Too few have this ligand to give an error for those.", "scatter": "Independent searches of one solute's outer waters scatter by about 6 kJ/mol, which here is a standard deviation of about 1.3 in the value.", "log₁₀ K of binding": {"ωB97M-V": 2.7, "PBE0-D3(BJ)": 3.2, "r²SCAN-D4": 2.9}, "agreement": "The 3 methods agree in sign, and span 0.5, or 19% of ωB97M-V's value. They share the structures and the model of the water, whose errors aren't in that spread."}, {"model": "with no outer waters", "equation": "[Ni(H₂O)₆]²⁺ + H₂PO₂⁻ ⇌ [Ni(H₂PO₂)(H₂O)₅]⁺ + H₂O", "known_error": "Against 553 binding constants that were measured, or follow from measured constants, ωB97M-V's values with no outer waters were 9.3 powers of ten off on average (185% of their mean size), with a mean error of +9.3. The other methods' average misses were: PBE0-D3(BJ) 10.0, r²SCAN-D4 10.1, LC-ωPBE-D3(BJ) 10.4, CCSD(T) 9.1 (on 188). Between like-charged cases that differ only in the ion or the ligand, the 2741 changes were off by 121% of their measured mean size, and 93% of the 1754 of a power of ten or more had the right sign. Within one oxidation state, the 2708 changes were off by 120% of their measured mean size, and 93% of the 1736 of a power of ten or more had the right sign. The check of ωB97M-V, whose marks were 2 powers of ten, 50% and 85%, was missed. For the 270 with a ligand that we class, like this one, as binding by one donor, the mean error was +6.9, with a standard deviation of 5.1. For the 137 with this case's charges, the mean error was +7.7, with a standard deviation of 4.2. For the 43 with this ion, the mean error was +9.3, with a standard deviation of 5.4. Too few have this ligand to give an error for those.", "log₁₀ K of binding": {"ωB97M-V": 6.6, "PBE0-D3(BJ)": 6.9, "r²SCAN-D4": 7.0, "LC-ωPBE-D3(BJ)": 6.9}, "agreement": "The 4 methods agree in sign, and span 0.4, or 6% of ωB97M-V's value. They share the structures and the model of the water, whose errors aren't in that spread.", "in_another_continuum": {"ωB97M-V in C-PCM": 11.1}}], "free_energy's_parts_kJ_per_mol": {"ωB97M-V energy in a vacuum": -864.0, "ωB97M-V SMD solvation": 812.0, "B3LYP-D4 nuclear motion, with spin and symmetry": 14.1, "total with no outer waters": -37.9, "ωB97M-V change to the model with outer waters": 22.6, "total with 12 outer waters": -15.3}, "species": [{"species": "[Ni(H₂O)₆]²⁺", "spin": "triplet", "spins_tried": ["triplet"], "ωB97M-V_⟨S²⟩": 2.003, "coordination_number": 6, "shape": "octahedral", "bonds_to_the_centre": [{"donor": "H₂O", "B3LYP-D4_lengths_Å": [2.083, 2.084, 2.085, 2.086, 2.086, 2.088], "ωB97M-V_bond_orders": [0.17, 0.17, 0.17, 0.17, 0.17, 0.16]}], "ωB97M-V_charges_e": {"Ni": 1.42, "H₂O, on average": 0.1}, "ωB97M-V_spin_on_the_centre": 1.78, "most_positive_proton": {"on": "O", "ωB97M-V_charge_e": 0.436, "B3LYP-D4_bond_length_Å": 0.972}, "ωB97M-V_levels_eV": {"highest filled": -11.33, "lowest empty": 0.349}, "ωB97M-V_dipole_D": 3.65, "ωB97M-V_SMD_solvation_energy_kJ_per_mol": -916.6, "B3LYP-D4_zero_point_energy_kJ_per_mol": 390.5, "B3LYP-D4_symmetric_stretch_of_the_bonds_to_the_centre_cm⁻¹": 361, "symmetry_number": 24, "searched": {"relaxations by the learned potential": 264, "constitutions ranked by DFT": 7, "forms that DFT began to relax": 5}, "its_clusters_with_outer_waters": [{"hydrogen_bonds_given_to_the_outer_waters": 12, "hydrogen_bonds_taken_from_them": 6, "ωB97M-V_charge_on_them_e": 0.51, "B3LYP-D4_bonds_to_the_centre_Å": {"H₂O": [2.1, 2.103, 2.104, 2.112, 2.113, 2.114]}, "ωB97M-V_chemical_potential_less_that_with_no_outer_waters_kJ_per_mol": -19.2}, {"hydrogen_bonds_given_to_the_outer_waters": 12, "hydrogen_bonds_taken_from_them": 5, "ωB97M-V_charge_on_them_e": 0.55, "B3LYP-D4_bonds_to_the_centre_Å": {"H₂O": [2.098, 2.099, 2.101, 2.102, 2.119, 2.124]}, "ωB97M-V_chemical_potential_less_that_with_no_outer_waters_kJ_per_mol": -19.9}, {"hydrogen_bonds_given_to_the_outer_waters": 12, "hydrogen_bonds_taken_from_them": 5, "ωB97M-V_charge_on_them_e": 0.56, "B3LYP-D4_bonds_to_the_centre_Å": {"H₂O": [2.079, 2.094, 2.108, 2.108, 2.121, 2.14]}, "ωB97M-V_chemical_potential_less_that_with_no_outer_waters_kJ_per_mol": -19.3}]}, {"species": "H₂PO₂⁻", "spin": "singlet", "ωB97M-V_most_negative_donor's_charge_e": -1.17, "ωB97M-V_levels_eV": {"highest filled": -9.719, "lowest empty": 1.41}, "ωB97M-V_dipole_D": 4.06, "ωB97M-V_SMD_solvation_energy_kJ_per_mol": -283.7, "B3LYP-D4_zero_point_energy_kJ_per_mol": 67.7, "symmetry_number": 2, "searched": {"relaxations by the learned potential": 132, "constitutions ranked by DFT": 1, "forms that DFT began to relax": 1}, "its_clusters_with_outer_waters": [{"hydrogen_bonds_given_to_the_outer_waters": 0, "hydrogen_bonds_taken_from_them": 6, "ωB97M-V_charge_on_them_e": -0.4, "ωB97M-V_chemical_potential_less_that_with_no_outer_waters_kJ_per_mol": -8.1}, {"hydrogen_bonds_given_to_the_outer_waters": 0, "hydrogen_bonds_taken_from_them": 6, "ωB97M-V_charge_on_them_e": -0.4, "ωB97M-V_chemical_potential_less_that_with_no_outer_waters_kJ_per_mol": -12.8}, {"hydrogen_bonds_given_to_the_outer_waters": 0, "hydrogen_bonds_taken_from_them": 6, "ωB97M-V_charge_on_them_e": -0.41, "ωB97M-V_chemical_potential_less_that_with_no_outer_waters_kJ_per_mol": -16.1}]}, {"species": "[Ni(H₂PO₂)(H₂O)₅]⁺", "spin": "triplet", "spins_tried": ["triplet"], "ωB97M-V_⟨S²⟩": 2.003, "coordination_number": 6, "shape": "octahedral", "opposite_each_other": ["H₂O and H₂O", "H₂O and H₂O", "H₂O and O of H₂PO₂"], "bonds_to_the_centre": [{"donor": "O of H₂PO₂", "B3LYP-D4_lengths_Å": [2.042], "ωB97M-V_bond_orders": [0.2]}, {"donor": "H₂O", "B3LYP-D4_lengths_Å": [2.09, 2.097, 2.099, 2.1, 2.104], "ωB97M-V_bond_orders": [0.17, 0.16, 0.15, 0.16, 0.16]}], "ωB97M-V_charges_e": {"Ni": 1.4, "H₂PO₂": -0.78, "H₂O, on average": 0.07}, "ωB97M-V_spin_on_the_centre": 1.78, "most_positive_proton": {"on": "O", "ωB97M-V_charge_e": 0.434, "B3LYP-D4_bond_length_Å": 0.971}, "ωB97M-V_levels_eV": {"highest filled": -10.324, "lowest empty": 0.505}, "ωB97M-V_dipole_D": 14.49, "ωB97M-V_SMD_solvation_energy_kJ_per_mol": -357.5, "B3LYP-D4_zero_point_energy_kJ_per_mol": 399.1, "symmetry_number": 4, "searched": {"relaxations by the learned potential": 176, "constitutions ranked by DFT": 10, "forms that DFT began to relax": 9}, "B3LYP-D4_harmonic_wavenumbers_cm⁻¹": "41 66 73 92 95 103 114 118 128 135 144 150 159 173 185 250 255 267 333 335 343 354 412 439 455 464 469 481 567 588 595 601 634 799 908 943 1020 1086 1118 1172 1575 1578 1581 1587 1600 2425 2440 3188 3745 3748 3749 3752 3797 3818 3820 3824 3826", "B3LYP-D4_atoms_Å": "Ni 0.000 0.000 0.000; O 1.135 -0.016 3.310; P 2.002 0.767 2.346; O 1.355 1.144 1.013; H 3.187 0.050 2.087; H 2.447 1.962 2.944; O -1.437 -1.012 -1.148; O -1.298 1.650 -0.021; O 0.932 0.539 -1.800; O -0.896 -0.729 1.742; O 1.268 -1.677 0.087; H -0.244 -0.522 2.469; H -1.062 -1.525 -1.883; H -1.951 -1.653 -0.630; H -0.835 2.480 0.181; H -1.740 1.802 -0.872; H 1.636 1.189 -1.642; H 0.342 0.956 -2.449; H -1.704 -0.240 1.965; H 0.841 -2.470 0.449; H 1.616 -1.945 -0.779", "its_clusters_with_outer_waters": [{"hydrogen_bonds_given_to_the_outer_waters": 9, "hydrogen_bonds_taken_from_them": 7, "ωB97M-V_charge_on_them_e": 0.2, "B3LYP-D4_bonds_to_the_centre_Å": {"O of H₂PO₂": [2.088], "H₂O": [2.088, 2.1, 2.116, 2.119, 2.131]}, "ωB97M-V_chemical_potential_less_that_with_no_outer_waters_kJ_per_mol": -18.2}], "the_first_cluster's_B3LYP-D4_atoms_Å": "Ni 0.000 0.000 0.000; O 1.342 0.180 3.349; P 1.885 1.196 2.353; O 1.016 1.439 1.121; H 3.169 0.789 1.948; H 2.076 2.435 2.988; O -1.014 -1.449 -1.188; O -1.766 1.102 0.272; O 0.393 1.001 -1.827; O -0.426 -1.135 1.734; O 1.779 -1.063 -0.256; H 0.229 -0.856 2.417; H -0.421 -1.677 -1.937; H -1.165 -2.279 -0.673; H -1.641 2.053 0.014; H -2.447 0.758 -0.362; H 0.871 1.841 -1.640; H -0.444 1.288 -2.274; H -1.292 -0.821 2.094; H 1.862 -1.880 0.311; H 1.822 -1.378 -1.179; O -3.876 -2.284 1.697; H -3.484 -1.486 2.114; H -3.108 -2.769 1.329; O -5.399 -1.263 -0.323; H -4.878 -1.688 0.408; H -5.831 -1.995 -0.789; O 2.089 -3.256 1.259; H 2.263 -2.929 2.180; H 1.259 -3.752 1.320; O -0.991 0.925 4.638; H -0.131 0.643 4.244; H -1.053 0.449 5.480; O 1.307 3.349 -0.747; H 2.117 3.879 -0.773; H 1.357 2.783 0.062; O -1.479 3.618 -0.751; H -0.503 3.713 -0.769; H -1.694 3.225 -1.623; O -1.944 1.900 -2.932; H -2.065 1.980 -3.890; H -2.614 1.250 -2.619; O 1.088 -1.411 -2.988; H 0.996 -0.437 -2.921; H 1.335 -1.605 -3.904; O 2.641 -2.190 3.703; H 2.176 -1.319 3.646; H 2.237 -2.645 4.457; O -2.709 0.083 2.665; H -2.501 0.673 1.908; H -2.185 0.425 3.431; O -1.470 -3.388 0.651; H -0.911 -2.818 1.227; H -1.096 -4.281 0.697; O -3.339 -0.056 -1.629; H -4.136 -0.490 -1.231; H -2.623 -0.730 -1.611"}], "run_times": ["a search by a learned potential (OrbMol-v2, with a cheap continuum), with single points by B3LYP-D4 in C-PCM water in PySCF, 3 runs (3 to 19 atoms): 18 to 114 s each on 8 vCPUs (AMD EPYC, Intel Xeon).", "relaxation of the likeliest forms by B3LYP-D4 in C-PCM water, in PySCF, 2 runs (19 to 21 atoms): 481 to 1,525 s each on 8 vCPUs (AMD EPYC).", "a search by a learned potential (OrbMol-v2, with a cheap continuum), with single points and forces by B3LYP-D4 in C-PCM water in PySCF, 2 runs (19 to 21 atoms): 189 to 424 s each on 8 vCPUs (AMD EPYC).", "relaxation of the likeliest forms by B3LYP-D4 in C-PCM water, in PySCF, 2 runs (3 to 5 atoms): 17 to 26 s each on 4 vCPUs (AMD EPYC).", "vibrations by B3LYP-D4 in C-PCM water, in PySCF, 2 runs (3 to 5 atoms): 5 to 21 s each on 4 vCPUs (AMD EPYC).", "def2-TZVPD single points in PySCF, in four functionals in SMD water, and in ωB97M-V also in C-PCM and a vacuum, 10 runs (3 to 21 atoms): 11 to 931 s each on 4 vCPUs (AMD EPYC, Intel Xeon).", "vibrations by B3LYP-D4 in C-PCM water, in PySCF, 2 runs (19 to 21 atoms): 258 to 539 s each on 16 vCPUs (AMD EPYC).", "a search of outer waters by a learned potential (OrbMol-v2, with a cheap continuum), 7 runs (41 to 57 atoms): 505 to 1,250 s each on 32 vCPUs (AMD EPYC, Intel Xeon).", "relaxation with outer waters by B3LYP-D4 in C-PCM water, in PySCF, 6 runs (41 to 55 atoms): 329 to 1,260 s each on 16 vCPUs (AMD EPYC, Intel Xeon).", "vibrations with outer waters by B3LYP-D4 in C-PCM water, in PySCF, 16 runs (41 to 57 atoms): 1,113 to 3,354 s each on 32 vCPUs (AMD EPYC, Intel Xeon).", "def2-TZVPD single points in PySCF, in three functionals in SMD water, 3 runs (55 atoms): 1,381 to 1,486 s each on 16 vCPUs (AMD EPYC, Intel Xeon).", "def2-TZVPD single points in PySCF, in three functionals in SMD water, 3 runs (41 atoms): 666 to 893 s each on 8 vCPUs (AMD EPYC, Intel Xeon).", "relaxation with outer waters by B3LYP-D4 in C-PCM water, in PySCF (57 atoms): 1,171 s on 32 vCPUs (AMD EPYC).", "def2-TZVPD single points in PySCF, in three functionals in SMD water (57 atoms): 954 s on 32 vCPUs (AMD EPYC)."]}